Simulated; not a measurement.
{"formula": "La3Zn2Sb3O14", "space_group": "R-3m", "property": "electric field gradients and quadrupole couplings", "method": {"name": "r²SCAN", "program": "dft", "known_error": "In our tests on 74 crystals, 83 quadrupole couplings of various elements lay typically 10% from the measured ones, and within 25% four times in five, though small ones can be far off."}, "notes": ["The gradients are for atoms at rest. Vzz is the tensor's principal value of largest size. A coupling is the size of eQVzz/h, for the isotope's tabulated quadrupole moment Q (Stone, IAEA, INDC(NDS)-0833, 2021). A site's number counts its element's sites in the structure's order.", "Spin–orbit coupling is left out, which can move the gradients at and beside Sb. In our tests it moved some heavy elements' by next to nothing, and Bi's in Bi₂Se₃ by over half.", "The remaining notes are on the crystal's structure and ground state.", "The gap in r²SCAN is typically 20 to 30% too narrow, by our tests."], "structure": {"cell": {"a": 7.55, "c": 17.551}, "sites": [["La", "9d", 0.5, 0, 0.5], ["Zn", "3a", 0, 0, 0], ["Zn", "3b", 0, 0, 0.5], ["Sb", "9e", 0.5, 0, 0], ["O", "6c", 0, 0, 0.1073], ["O", "18h", 0.1296, 0.8704, 0.6871], ["O", "18h", 0.1442, 0.8558, 0.4428]], "relaxed_in": "r²SCAN", "starting_structure": "a guess, made by putting other elements into another crystal's structure, and relaxing or resizing it with learned potentials"}, "values": {"sites": {"La": {"Vzz_1e21_V_per_m2": 7.17, "asymmetry": 0.44, "isotope": "139La", "quadrupole_coupling_size_MHz": 35.7, "highest_NQR_line_MHz": 7.5}, "Zn1": {"Vzz_1e21_V_per_m2": -15.6, "asymmetry": 0.0, "isotope": "67Zn", "quadrupole_coupling_size_MHz": 46.0, "highest_NQR_line_MHz": 13.8}, "Zn2": {"Vzz_1e21_V_per_m2": 3.35, "asymmetry": 0.0, "isotope": "67Zn", "quadrupole_coupling_size_MHz": 9.89, "highest_NQR_line_MHz": 2.97}, "Sb": {"Vzz_1e21_V_per_m2": -15.4, "asymmetry": 0.06, "Vzz_axis": "towards a neighbouring O", "isotope": "121Sb", "quadrupole_coupling_size_MHz": 203, "highest_NQR_line_MHz": 60.8}, "O1": {"Vzz_1e21_V_per_m2": 6.16, "asymmetry": 0.0, "isotope": "17O", "quadrupole_coupling_size_MHz": 3.81, "highest_NQR_line_MHz": 1.14}, "O2": {"Vzz_1e21_V_per_m2": 9.65, "asymmetry": 0.52, "isotope": "17O", "quadrupole_coupling_size_MHz": 5.97, "highest_NQR_line_MHz": 1.71}, "O3": {"Vzz_1e21_V_per_m2": 8.21, "asymmetry": 0.45, "isotope": "17O", "quadrupole_coupling_size_MHz": 5.08, "highest_NQR_line_MHz": 1.47}}}, "ground_state": {"method": "r²SCAN", "program": "dft", "energy_above_hull_meV_per_atom": 0, "magnetic_order": "none"}, "notes_on_the_results": {"notes": ["Among the atoms of Sb, Vzz lies along 3 different directions.", "By Löwdin's projections, Sb's p orbital along the axis of Vzz holds 0.59 electrons, and the two across it 0.59 each on average. These counts move charge from anions to cations, so they compare only between sites with like neighbours, and to about 0.03 electron. In our tests an imbalance of under 0.2 electron followed the gradient poorly."]}, "run_times": {"this_property": ["r²SCAN single point with electric field gradients (22 atoms, 5×5×5 k-mesh): 17 s on 4 vCPUs (AMD EPYC).", "r²SCAN single point (22 atoms, 5×5×5 k-mesh): 21 s on 4 vCPUs (AMD EPYC).", "Together these used 2.5 vCPU-minutes."]}}